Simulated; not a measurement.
{"formula": "MnPd3Cu2", "space_group": "Cmmm", "property": "magnetic ground state among collinear orders", "method": {"name": "r²SCAN", "program": "dft", "known_error": "On metals of V to Ni other than oxides and halides in our tests, it told rightly whether a magnet has a net moment or is an antiferromagnet in 82 of 96, made strong magnets' net moments 14% too large on average, and gave moments to 13 of 22 that have no magnetic order. Its competing phases and elements may have used any of our builds. Put on one zero, their energies agreed within 0.13 meV per atom in nine of ten, but about one magnetic run in fifty ended in another state."}, "notes": ["The moments are spins alone, and a site's is that within a sphere whose radius is about 0.4 of its atom's shortest bond.", "A label such as Pd1 counts that element's sites, in the structure's order.", "Plain r²SCAN's moments in the antiferromagnetic metals that we tested were about right where the measured ones are large, but 1 to 2 μB too high where those are about 2 μB or less. Plain r²SCAN also gives moments, small or large, to many metals that have no magnetic order."], "caution": "Some of these results are doubtful; see the notes after them.", "values": {"magnetic_order": "antiferromagnetic", "kind_of_order_is_decided_in_this_method": true, "net_moment_μB_per_formula_unit": 0.0, "site_moments_μB": {"Mn": [4.1, -4.1], "Pd1": [0.08, -0.08], "Pd2": [0.04, -0.04], "Cu1": [0.04, -0.04]}, "list_of_orders": [{"order": "the ground state's order (spins opposed in all of the Mn–Mn pairs at 3.08 Å, none at 4.21 Å and half at 6.01 Å)", "energy_meV_per_magnetic_atom": -50}, {"order": "spins opposed in all of the Mn–Mn pairs at 3.08 Å, all at 4.21 Å and all at 6.01 Å", "energy_meV_per_magnetic_atom": -33}, {"order": "spins opposed in all of the Mn–Mn pairs at 3.08 Å, all at 4.21 Å and half at 6.01 Å", "energy_meV_per_magnetic_atom": -31}, {"order": "spins opposed in half of the Mn–Mn pairs at 3.08 Å, none at 4.21 Å and half at 6.01 Å", "energy_meV_per_magnetic_atom": -15.0}, {"order": "parallel spins", "energy_meV_per_magnetic_atom": 0}]}, "structure": {"cell": {"a": 4.26, "b": 12.762, "c": 6.062}, "sites": [["Mn", "4i", 0, 0.1652, 0], ["Pd", "4k", 0, 0, 0.2562], ["Pd", "8n", 0, 0.3347, 0.2553], ["Cu", "2b", 0.5, 0, 0], ["Cu", "2c", 0.5, 0, 0.5], ["Cu", "4j", 0, 0.1682, 0.5]], "relaxed_in": "r²SCAN", "starting_structure": "a calculated one from the Alexandria database"}, "ground_state": {"method": "r²SCAN", "program": "dft", "energy_above_hull_meV_per_atom": 0}, "notes_on_the_results": {"notes": ["By their coarse meshes of k-points, the list's energies can be several meV off.", "Spins are opposed in all of the Mn–Mn pairs at 3.04 Å and in none at 4.22 Å.", "This is the lowest state found from 12 collinear starts. The list's distances and energies, per Mn, are from rougher runs with fewer k-points, on the structure relaxed from parallel spins. With the two compared states relaxed and with the full k-points, this state lies 54 meV per Mn below parallel spins. The list leaves out further states, from −13.8 up."]}}